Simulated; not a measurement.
{"formula": "Rb2Na2SiO4", "space_group": "Pbca", "property": "band gap", "method": {"name": "HSE06, without phonons or spin–orbit coupling, but for the values that name the coupling", "program": "dft", "known_error": "In our tests on crystals other than halides to which it gave 4 to 6 eV, HSE06 missed 14 measured band gaps by 0.4 eV on average, nearly always too narrow, and 28 edges of absorption by as much, either way."}, "structure": {"cell": {"a": 9.782, "b": 10.899, "c": 11.12}, "sites": [["Rb", "8c", 0.1408, 0.1501, 0.1348], ["Rb", "8c", 0.2022, 0.0626, 0.4639], ["Na", "8c", 0.033, 0.7484, 0.0937], ["Na", "8c", 0.0915, 0.0493, 0.7456], ["Si", "8c", 0.1578, 0.6961, 0.8172], ["O", "8c", 0.0394, 0.6483, 0.9117], ["O", "8c", 0.1212, 0.6624, 0.2733], ["O", "8c", 0.1581, 0.6061, 0.6971], ["O", "8c", 0.1895, 0.1905, 0.8793]], "relaxed_in": "r²SCAN", "starting_structure": "a calculated one from the Materials Project"}, "values": {"band_gap_eV": 4.81, "gap_type": "direct", "valence_top_at": "Γ", "conduction_bottom_at": "Γ", "least_direct_gap_eV": 4.81, "band_gap_with_spin_orbit_eV": 4.81}, "ground_state": {"method": "r²SCAN", "program": "dft", "energy_above_hull_meV_per_atom": 0, "band_gap_eV": 3.8, "magnetic_order": "none"}, "notes_on_the_results": {"notes": ["Spin–orbit coupling doesn't change the gap in r²SCAN on this structure, and so is taken not to change HSE06's."]}, "run_times": {"this_property": ["HSE06 single point with band energies (72 atoms, 4 k-points, bands at 4 k-points): 39 s on 32 vCPUs (Intel Xeon).", "r²SCAN+SOC single point with band energies (72 atoms, 8 k-points, with a search for the band edges over many further k-points): 57 s on 16 vCPUs (AMD EPYC).", "Together these used 36 vCPU-minutes.", "Of these, the runs added for a study of the band edges with spin–orbit coupling (methods run: r²SCAN+SOC) used 15 vCPU-minutes.", "A calculation may also rest on runs that weren't added for it."]}}